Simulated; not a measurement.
{"formula": "Fe3P", "space_group": "I-4", "property": "the elastic constants, and the bulk, shear and Young's moduli", "method": {"name": "small strains, starting from the crystal as relaxed in vdW-DF-cx", "program": "VASP 6.6.1", "run_in": "vdW-DF-cx", "as_run": ["VASP strained the relaxed crystal, in vdW-DF-cx."], "in_general": "The cell is strained slightly along each independent direction, its atoms are relaxed, and the elastic constants are read from the stresses, in the ground state's own method and magnetic order. The moduli are Hill's means for a dense polycrystal at 0 K. They say how a perfect crystal gives at first, and nothing of when it yields or breaks. Our DFT code, VASP or ABINIT gives the forces and stresses, and our own scripts fit the constants to them. Outside our DFT code they also relax the atoms, and they correct VASP's stress for its cutoff."}, "notes": ["VASP strained the relaxed crystal, in vdW-DF-cx."], "values": {"bulk_modulus_in_GPa": null, "shear_modulus_in_GPa": null, "Young's_modulus_in_GPa": null}, "structure": {"cell": {"a": 8.935, "c": 4.33}, "sites": [["Fe", "8g", 0.031, 0.1379, 0.239], ["Fe", "8g", 0.0781, 0.6059, 0.0174], ["Fe", "8g", 0.1709, 0.7203, 0.4915], ["P", "8g", 0.0445, 0.2094, 0.7431]], "relaxed_in": "vdW-DF-cx", "starting_structure": "a calculated one from the Materials Project"}, "notes_on_the_results": {"notes": ["Stiffness: no result. A strained cell's calculation didn't finish."]}, "run_times": {"this_calculation": ["The learned potential PET-OMat, finite-difference Hessian to precondition DFT's relaxation, 3 runs (16 atoms): 13 to 16 s each on 4 vCPUs (AMD EPYC), summing to 45 s.", "VASP, vdW-DF-cx relaxation in a fixed cell for the elastic constants, 2 runs (16 atoms, 10×10×10 k-mesh, spin-polarised, 5 steps): 2.4 to 3.4 h each on 32 vCPUs.", "VASP, vdW-DF-cx relaxation in a fixed cell for the elastic constants, unfinished (16 atoms, 10×10×10 k-mesh, spin-polarised): 10 h on 32 vCPUs (Intel Xeon).", "Together these used 506 vCPU-hours."]}}